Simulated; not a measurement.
{"property": "how strain changes a point defect's energies", "host": "B20 CoSi", "formula": "CoSi", "defect": "Ta on a site of Co", "symbol": "Ta_Co", "method": "Plane-wave PAW DFT, in a supercell of 128 sites with 4×4×4 k-points, Methfessel–Paxton smearing of 0.2 eV and the defect's own symmetry, at 0 K and without vibrations, dispersion or spin–orbit coupling. It started on that site and was rattled and relaxed, and no other site was searched. PBEsol relaxed the atoms to 0.005 eV/Å without strain, and to 0.01 at each strain of the series. r²SCAN and RPBE each moved the atoms again, without strain. Each method has its own lattice and elastic constants, and its cutoff's middle is 390 eV in PBEsol, 570 eV in r²SCAN and 390 eV in RPBE. Each relaxed cell was searched for lower electronic states of that symmetry. A strained one starts from the unstrained structure and magnetic order, so another form may come lower under strain. Dipoles come from the stress less the perfect supercell's, averaged over the defect's own symmetry.", "known_error": "On about 4×4×4 k-points the main method (PBEsol, or RPBE in Fe, Co and Ni) missed 63 measured volumes of solutes and vacancies in elemental metals by just over 25% of their mean size on average, with every clear sign right, which narrowly fails a mark that was set beforehand. It was worst in iron and for both vacancies that were checked, whose contractions came out about twice the measured ones. No compound was checked. The series' departures from straight lines depend on the k-mesh, and are unsure.", "definitions": "Strain and stress are positive in tension. The conventional cell's a lies along x and its b in the plane of x and y, and tensors are listed as xx, yy, zz, yz, xz and xy. The elastic dipole is minus the formation energy's slope in the strain, with the atoms' chemical potentials fixed. The relaxation volume is that energy's slope in the pressure, where 1 Å³ is 6.24 meV/GPa. It's the crystal's change of volume at a fixed number of sites. An atom's listed neighbours are only its nearest, and may leave out bonds that are over about a tenth longer. Under biaxial strain the crystal is a film on the named plane with a free face, and under uniaxial stress a bar along the named direction with free sides, both by linear elasticity.", "notes": [], "host_crystal": {"space_group": "P2_13", "a_b_c_Å": {"PBEsol": [4.385, 4.385, 4.385], "r²SCAN": [4.382, 4.382, 4.382], "RPBE": [4.458, 4.458, 4.458]}, "volume_per_atom_Å3": {"PBEsol": 10.54, "r²SCAN": 10.52, "RPBE": 11.08}, "bulk_modulus_GPa": {"PBEsol": 241, "r²SCAN": 246, "RPBE": 208}, "elastic_constants_in_PBEsol_GPa": {"C11": 406, "C12": 159, "C44": 131}}, "structure_in_PBEsol": {"point_group_within_0.04_Å": "3", "in_words": "One Ta has 7 Si at 2.39 to 2.59 Å, and lies on a site of Co, which in the perfect crystal has 7 neighbours at a mean 2.35 Å.", "nearest_atoms_Å": ["Ta 0.00 0.00 0.00", "Si -1.38 -1.38 -1.38", "Si 0.09 0.94 -2.29", "Si 0.94 -2.29 0.09", "Si -2.29 0.09 0.94", "Si 2.39 0.11 0.97", "Si 0.11 0.97 2.39", "Si 0.97 2.39 0.11"]}, "change_in_the_cell's_moment_μB": {"PBEsol": 0.0, "r²SCAN": 4.3, "RPBE": 0.0}, "guest's_moment_μB": {"PBEsol": 0.0, "r²SCAN": 0.6, "RPBE": 0.0}, "Bader_charges_and_volumes_in_PBEsol": "Ta +0.76 e and 12.7 Å³; the perfect host's Co -0.54 e and 11.1 Å³; the perfect host's Si +0.54 e and 10.0 Å³", "elastic_dipole_eV": {"PBEsol": [19.8, 19.8, 19.8, 1.8, 1.8, 1.8], "r²SCAN": [22.5, 22.5, 22.5, 1.9, 1.9, 1.9], "RPBE": [18.1, 18.1, 18.1, 1.6, 1.6, 1.6]}, "relaxation_volume_Å3": {"PBEsol": 13.1, "r²SCAN": 14.6, "RPBE": 13.9}, "slopes_of_the_formation_energy": {"meV_per_%_of_biaxial_strain": {"(0 0 1)": {"PBEsol": -240, "r²SCAN": -278, "RPBE": -218}}, "meV_per_%_of_strain_under_uniaxial_stress": {"[1 0 0]": {"PBEsol": -86, "r²SCAN": -100, "RPBE": -78}}}, "agreement_of_the_methods": "Each of the defect's volumes and slopes has 3 methods. Of the 3 that aren't close to zero, they agree on every sign, and their range is a median 21% of the largest size.", "series_in_PBEsol": {"hydrostatic_pressure": {"volume_change_%": [-1.5, 0.0, 1.5], "pressure_GPa": [3.76, 0.0, -3.48], "defect": {"change_in_formation_energy_meV": [302, 0, -291], "mean_distance_from_Ta_to_its_7_nearest_Si_Å": [2.5, 2.514, 2.527]}}, "biaxial_strain_on_(0 0 1)": {"strain_%": [-2.0, -1.0, 0.0, 1.0, 2.0], "stress_GPa": [-9.63, -4.6, 0.0, 4.21, 8.05], "volume_change_per_unit_strain": 1.22, "defect": {"change_in_formation_energy_meV": [490, 243, 0, -237, -468], "mean_distance_from_Ta_to_its_7_nearest_Si_Å": [2.492, 2.503, 2.514, 2.524, 2.535]}}, "uniaxial_stress_along_[1 0 0]": {"strain_%": [-1.0, 0.0, 1.0], "stress_GPa": [-3.31, 0.0, 3.02], "volume_change_per_unit_strain": 0.44, "defect": {"change_in_formation_energy_meV": [86, 0, -86], "mean_distance_from_Ta_to_its_7_nearest_Si_Å": [2.51, 2.514, 2.518]}}}, "run_times": ["PBEsol relaxation, in the DFT code (128 atoms): 51 s on 32 vCPUs (AMD EPYC).", "PBEsol relaxation and search for lower states of the perfect supercell, in the DFT code (128 atoms): 75 s on 32 vCPUs (AMD EPYC).", "PBEsol relaxation and search for lower states, in the DFT code (128 atoms): 353 s on 32 vCPUs (AMD EPYC).", "PBEsol relaxations and searches for lower states under strain of the perfect supercell, in the DFT code, 3 runs (128 atoms): 165 to 366 s each on 32 vCPUs (AMD EPYC).", "PBEsol relaxations and searches for lower states under strain, in the DFT code, 3 runs (128 atoms): 660 to 3,258 s each on 32 vCPUs (AMD EPYC).", "r²SCAN relaxation and search for lower states of the perfect supercell, in the DFT code (128 atoms): 139 s on 32 vCPUs (AMD EPYC).", "r²SCAN relaxation and search for lower states, in the DFT code (128 atoms): 2,132 s on 32 vCPUs (AMD EPYC).", "RPBE relaxation and search for lower states of the perfect supercell, in the DFT code (128 atoms): 73 s on 32 vCPUs (AMD EPYC).", "RPBE relaxation and search for lower states, in the DFT code (128 atoms): 584 s on 32 vCPUs (AMD EPYC)."]}